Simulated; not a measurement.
{"formula": "RbCaNpCl6", "space_group": "P-31c", "property": "relaxed structure and formation energy", "method": {"name": "r²SCAN+U (U = 1 eV on Np)", "program": "dft", "known_error": "On 18 oxides and halides of Np and Pu in our tests, each left out of the fit of its elements' energies, it missed measured formation enthalpies by 0.04 eV per atom on average, but, partly against estimated enthalpies, it put some halides 0.05 to 0.27 too low."}, "notes": ["A learned potential took the relaxation's first steps, and DFT finished it. No distortion of lower symmetry was looked for, except any that an order of spins or orbitals brings, so the crystal may be unstable against one.", "The values with spin–orbit coupling rest on a further run, with no atom moved and the spins started along c. All the others leave it out.", "The hull is built from a list of measured and predicted phases of these elements, in the same method. Most of those were relaxed by a learned potential and then loosely by DFT, which in a few left the potential's cell as it was.", "The energies of the metals with a U, and of O₂, F₂ and Cl₂, each have a shift that is fitted to measured formation enthalpies.", "In our tests on halides, partly against estimated enthalpies, the method favoured trivalent Np too much, by up to 0.25 eV per atom, which bears on the energy above the hull.", "The formation energy is relative to bcc Rb, fcc Ca, Np's fitted energy and Cl₂'s fitted energy.", "Our list of phases has no other structure of this formula, so none was compared.", "The moments on neptunium are the spins alone, without the orbital moment, which opposes the spin and is usually as large or larger. The real moments on neptunium, and their order, may be quite different, or they may vanish.", "Neptunium has no stable isotope, so this crystal is radioactive.", "The formation energy isn't corrected for spin–orbit coupling.", "In our tests on NpO₂ and PuO₂, the gap in r²SCAN+U was 0.9 to 1.4 eV too narrow (against the measured gaps in McCleskey et al., J. Appl. Phys. 113, 013515, 2013).", "With spin–orbit coupling a gap in r²SCAN+U is usually too narrow, so it needn't be nearer the real one than the gap without.", "r²SCAN+U can choose the wrong magnetic order, or give one to a crystal that really has none."], "caution": "Some of these results are doubtful; see the notes after them.", "values": {"formation_energy_eV_per_atom": -2.48, "energy_above_hull_meV_per_atom": 41, "band_gap_eV": 2.91, "gap_is_direct": false, "least_direct_gap_eV": 2.93, "density_g_per_cm3": 3.03, "volume_Å3_per_atom": 35.05, "magnetic_order": "ferromagnetic", "kind_of_order_is_decided_in_this_method": false, "net_moment_μB_per_formula_unit": 4.0, "band_gap_with_spin_orbit_eV": 2.75, "dimensions_of_bonding": 3, "is_polar": false, "nearest_neighbours_Å": {"Ca–Cl": 2.74, "Np–Cl": 2.77, "Rb–Cl": 3.31}, "neighbours": {"Rb": "6 Cl at 3.31 Å [RbCl₆ octahedron]", "Ca": "6 Cl at 2.74 Å [CaCl₆ octahedron, angles 81 to 95°]", "Np": "6 Cl at 2.77 Å [NpCl₆ octahedron, angles 80 to 95°]", "Cl": "1 Ca at 2.74 Å, 1 Np at 2.77 Å and 1 Rb at 3.31 Å"}, "lowest_mixture_of_other_formulas": [{"formula": "RbCaCl3", "space_group": "Pnma", "share_of_atoms": 0.556, "formation_energy_eV_per_atom": -2.571, "structure_is_from": "Alexandria"}, {"formula": "NpCl3", "space_group": "P6_3/m", "share_of_atoms": 0.444, "formation_energy_eV_per_atom": -2.461, "structure_is_from": "the Materials Project"}], "energy_above_that_mixture_meV_per_atom": 41}, "structure": {"cell": {"a": 7.265, "c": 13.804}, "sites": [["Rb", "2b", 0, 0, 0], ["Ca", "2c", "1/3", "2/3", 0.25], ["Np", "2d", "2/3", "1/3", 0.25], ["Cl", "12i", -0.0028, 0.3685, 0.6405]], "relaxed_in": "r²SCAN+U (U = 1 eV on Np)", "before_relaxation": {"source": "a calculated one from the Alexandria database", "space_group": "P-31c", "cell": {"a": 7.261, "c": 14.201}, "sites": [["Rb", "2b", 0, 0, 0], ["Ca", "2c", "1/3", "2/3", 0.25], ["Np", "2d", "2/3", "1/3", 0.25], ["Cl", "12i", 0.0015, 0.3738, 0.6423]]}}, "notes_on_the_results": {"notes": ["Through its 6 Cl, Ca shares edges with 3 Np. Through its 6 Cl, Np shares edges with 3 Ca. That count leaves out Rb.", "The magnetic order is undecided, since the lowest states are too close to rank with confidence. The spins lie 7.3 Å or more apart and hardly couple, so they would be paramagnetic at all but the lowest temperatures.", "Occupations of the f shells' natural orbitals, out of 1 for each spin, with U = 1 eV on Np: Np, majority 1.00 × 2, 0.99 × 2, 0.04, 0.02 × 2 and minority 0.04, 0.03 × 2, 0.01 × 3, 0.00. These 5f orbitals are found without spin–orbit coupling, which would mix them, so the real states are combinations of them.", "The electrons with a U may settle in several states, and this is the lowest that a search found in this cell.", "The band gap is indirect, from Γ to M. Both edges of the gap belong to the majority spin. The least direct gap within one spin lies at M."]}, "run_times": {"relaxation_and_ground_state": ["The learned potential PET-OMat, first guess at the structure, which DFT may not use (18 atoms): 14 s on 4 vCPUs (AMD EPYC).", "r²SCAN+U single point, 8 runs (18 atoms, spin-polarised): from 37 s (12 k-points, light settings) to 2.1 min (32 k-points) on 4 vCPUs (Intel Xeon), summing to 8.9 min.", "r²SCAN+U single point, 4 runs (36 atoms, spin-polarised, light settings): from 24 s (6 k-points) to 57 s (16 k-points) on 16 vCPUs (Intel Xeon), summing to 2.2 min.", "r²SCAN+U search for the lowest filling of the orbitals, 2 runs (18 atoms, spin-polarised, light settings): 31 s (2×2×2 k-mesh) and 43 s (4 k-points) on 4 vCPUs (Intel Xeon).", "r²SCAN+U relaxation, 3 runs (18 atoms, spin-polarised): from 57 s (75 k-points, 2 steps) to 2.7 min (32 k-points, 9 steps) on 16 vCPUs (Intel Xeon), summing to 5.1 min.", "r²SCAN+U single point with band energies, 3 runs (18 atoms, spin-polarised): from 14 s (12 k-points, bands at 9 k-points) to 87 s (75 k-points, bands at 9 k-points) on 16 vCPUs, summing to 2.1 min.", "r²SCAN+U+SOC single point with band energies, 2 runs (18 atoms, 12 k-points): 2.0 min (bands at 9 k-points) and 6.5 min (with a search for the band edges over many further k-points) on 16 vCPUs.", "Together these used 5.5 vCPU-hours."]}}